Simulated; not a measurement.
{"material": "amorphous Be₀.₈Ti₀.₂O₁.₂ on InGaAs₂", "family": "amorphous insulators on silicon, germanium and other cubic channels", "design": {"channel": "InGaAs2", "host": "Be", "guest": "Ti", "share": 0.2, "nitrogen": 0}, "what": "one cell of amorphous Be₀.₈Ti₀.₂O₁.₂", "formula": "Be48Ti12O72", "method": "Quenched from the melt with the learned potential PET-MAD, which also gave the vibrations, and relaxed with its cell in r²SCAN (our DFT code). The gap with vibrations is from one snapshot, so its difference from the gap at rest is noisy. A gap is at Γ. It passes over one filled level for every 20 anions, and up to as many empty ones that are spread over fewer than ten atoms. The optical permittivity is from r²SCAN in VASP.", "check_against_measurements": {"summary": "This method failed its check, against internal photoemission from one group on 12 channels and photoemission from seven groups on silicon. Between channels, a change in the insulator's conduction edge over the channel's valence edge was 0.68 eV off (root mean square), where 0.5 was allowed and predicting no change gives 0.70. A change of insulator was 0.69 eV off for electrons, against 0.64, and 0.87 for holes, against 0.92. Without silica, both were about twice as far off as predicting no change. Against internal photoemission, the conduction edges of insulators other than silica lay 0.5 eV too low on silicon, on average, and 0.5 eV too high on germanium. Barriers for holes were 0.7 eV too high on average, and Al₂O₃'s and HfO₂'s on silicon 0.9 to 2.3 eV too high. Nine of the alloy channels weren't compared, SiGe among them. The channel's gap, which the barrier for electrons subtracts, is unchecked, as are the density, the permittivity and the bonds.", "properties": {}}, "caveats": ["By our own rule, a cell is partly crystallised if its cations' strongest Bragg peak is over half a perfect crystal's. Glassy ones have 0.15 to 0.4 of it, and some lie between.", "The hybrid's gaps of these glasses can miss those of real films by about 2 eV either way. Silica's is 9.9 eV against a measured 8.9 (Afanas'ev and Stesmans, 2000)."], "quench_ps": 15.3, "partly_crystallised": false, "density_g_cm3": 2.714, "optical_permittivity_zz": 3.162, "gap_ev": {"r2scan": 3.698, "hse06": 5.017, "dielectric_dependent_pbe0": 6.476, "dielectric_dependent_pbe0_with_vibrations": 5.997}, "cations": {"Be": {"anions_around": 3.583, "median_bond_angstrom": 1.606}, "Ti": {"anions_around": 5.25, "median_bond_angstrom": 1.908}}, "largest_force_left_ev_angstrom": 0.05, "structure_from_learned_potential": {"lattice_angstrom": [[11.002, 0.0, 0.0], [0.0, 11.002, 0.0], [0.0, 0.0, 11.002]], "sites_fractional": [["O", 0.4638, 0.0011, 0.9403], ["Be", 0.9892, 0.9447, 0.683], ["Be", 0.1498, 0.8423, 0.4228], ["Ti", 0.4735, 0.4879, 0.9089], ["O", 0.8321, 0.4627, 0.741], ["O", 0.0044, 0.3459, 0.1749], ["O", 0.0454, 0.054, 0.5981], ["O", 0.3125, 0.6047, 0.0955], ["Be", 0.878, 0.3402, 0.1153], ["O", 0.0447, 0.1845, 0.3678], ["Be", 0.9397, 0.7336, 0.4977], ["O", 0.5947, 0.1784, 0.0104], ["O", 0.4992, 0.7243, 0.2342], ["Be", 0.3462, 0.1398, 0.2034], ["O", 0.8441, 0.9965, 0.7073], ["O", 0.9277, 0.865, 0.5624], ["Ti", 0.9268, 0.6051, 0.064], ["Ti", 0.3343, 0.4836, 0.4973], ["Be", 0.359, 0.2941, 0.6935], ["O", 0.4677, 0.4884, 0.2507], ["O", 0.464, 0.9836, 0.5747], ["O", 0.2296, 0.0799, 0.2373], ["Be", 0.5153, 0.97, 0.7066], ["O", 0.7251, 0.8305, 0.2294], ["O", 0.2838, 0.8584, 0.4611], ["Be", 0.1975, 0.8455, 0.0376], ["O", 0.3375, 0.341, 0.4107], ["O", 0.0192, 0.0995, 0.166], ["Be", 0.0702, 0.1725, 0.8967], ["Be", 0.566, 0.0701, 0.3263], ["Be", 0.1747, 0.0825, 0.3715], ["Be", 0.7231, 0.348, 0.494], ["O", 0.8397, 0.7232, 0.9805], ["Ti", 0.4963, 0.3292, 0.3105], ["Be", 0.8118, 0.7127, 0.2794], ["O", 0.9985, 0.3659, 0.5332], ["Be", 0.118, 0.7644, 0.8434], ["Be", 0.3557, 0.4744, 0.1411], ["O", 0.1244, 0.7399, 0.989], ["Be", 0.3376, 0.9444, 0.9563], ["O", 0.202, 0.666, 0.7769], ["O", 0.6635, 0.619, 0.6784], ["Be", 0.1829, 0.6179, 0.0385], ["Be", 0.6873, 0.1984, 0.1404], ["Be", 0.1183, 0.3845, 0.6183], ["O", 0.7796, 0.4853, 0.4951], ["O", 0.6649, 0.3601, 0.637], ["Ti", 0.2928, 0.3052, 0.9775], ["O", 0.4394, 0.3949, 0.0381], ["Be", 0.7278, 0.5995, 0.417], ["O", 0.0846, 0.7261, 0.4589], ["O", 0.1255, 0.2779, 0.9724], ["O", 0.4175, 0.4359, 0.6346], ["Be", 0.9172, 0.4797, 0.5229], ["O", 0.7092, 0.9554, 0.9122], ["Be", 0.7564, 0.1265, 0.3953], ["Be", 0.7332, 0.4993, 0.6399], ["Be", 0.1069, 0.389, 0.0854], ["Be", 0.9875, 0.0521, 0.3076], ["Be", 0.3433, 0.9801, 0.4976], ["O", 0.6729, 0.869, 0.565], ["Be", 0.1492, 0.056, 0.1256], ["O", 0.4062, 0.7153, 0.6136], ["O", 0.861, 0.0207, 0.3667], ["O", 0.5828, 0.8147, 0.0222], ["O", 0.5704, 0.5746, 0.035], ["O", 0.0773, 0.5239, 0.0335], ["O", 0.5226, 0.8475, 0.7714], ["O", 0.8169, 0.4677, 0.0795], ["Be", 0.7341, 0.3639, 0.7698], ["Be", 0.5306, 0.3511, 0.5837], ["O", 0.1493, 0.1104, 0.7995], ["O", 0.9456, 0.1054, 0.9282], ["Ti", 0.8055, 0.0753, 0.8426], ["O", 0.5394, 0.9294, 0.3527], ["Be", 0.1923, 0.5207, 0.8], ["O", 0.8207, 0.2169, 0.0977], ["O", 0.4293, 0.6586, 0.8851], ["O", 0.9675, 0.5938, 0.5952], ["O", 0.0584, 0.88, 0.7901], ["O", 0.4041, 0.2554, 0.8296], ["O", 0.3562, 0.1665, 0.0652], ["O", 0.6294, 0.0963, 0.4709], ["O", 0.8418, 0.973, 0.11], ["O", 0.219, 0.2689, 0.6274], ["Be", 0.7792, 0.9774, 0.244], ["O", 0.3567, 0.624, 0.4077], ["Be", 0.588, 0.8271, 0.2753], ["O", 0.1843, 0.5077, 0.549], ["Be", 0.5388, 0.1206, 0.5873], ["Be", 0.1542, 0.9744, 0.8438], ["Ti", 0.3593, 0.753, 0.7736], ["O", 0.8131, 0.2494, 0.4387], ["O", 0.2744, 0.0973, 0.4703], ["O", 0.0842, 0.4485, 0.7481], ["Be", 0.036, 0.2274, 0.234], ["O", 0.2458, 0.3803, 0.1294], ["O", 0.9283, 0.676, 0.2016], ["O", 0.4455, 0.2272, 0.5906], ["O", 0.2967, 0.4557, 0.8722], ["O", 0.8286, 0.7022, 0.418], ["Ti", 0.7523, 0.847, 0.0436], ["Be", 0.0958, 0.6166, 0.5404], ["Be", 0.3161, 0.2256, 0.5098], ["O", 0.1784, 0.9828, 0.0063], ["Be", 0.566, 0.9038, 0.9056], ["O", 0.5858, 0.6477, 0.448], ["Be", 0.4739, 0.1086, 0.0212], ["Be", 0.3445, 0.739, 0.487], ["Be", 0.9856, 0.9793, 0.4889], ["O", 0.6838, 0.0927, 0.2468], ["O", 0.4593, 0.1639, 0.283], ["O", 0.7128, 0.5829, 0.2671], ["Be", 0.9532, 0.2605, 0.4533], ["Be", 0.9603, 0.5042, 0.7167], ["Ti", 0.5842, 0.725, 0.5994], ["O", 0.6031, 0.3963, 0.8515], ["Be", 0.4839, 0.6202, 0.3347], ["O", 0.6342, 0.3272, 0.2006], ["Be", 0.8, 0.9066, 0.6067], ["Ti", 0.4502, 0.7145, 0.0756], ["Ti", 0.5725, 0.2215, 0.8513], ["O", 0.7508, 0.2299, 0.8204], ["Be", 0.1397, 0.14, 0.6617], ["Be", 0.5857, 0.9562, 0.4849], ["O", 0.581, 0.3583, 0.4418], ["O", 0.0819, 0.9608, 0.3789], ["Ti", 0.657, 0.4883, 0.1504], ["Be", 0.9039, 0.1012, 0.0742], ["O", 0.2846, 0.8929, 0.828], ["O", 0.5822, 0.0932, 0.731], ["O", 0.3367, 0.8381, 0.0581]]}, "structure_after_r2scan": {"lattice_angstrom": [[10.904, 0.057, -0.27], [0.057, 11.012, -0.13], [-0.27, -0.13, 11.009]], "sites_fractional": [["O", 0.464, 0.9993, 0.9386], ["Be", 0.9888, 0.9528, 0.6747], ["Be", 0.1512, 0.8441, 0.4324], ["Ti", 0.4691, 0.4887, 0.9063], ["O", 0.8355, 0.4662, 0.7553], ["O", 0.0065, 0.3454, 0.1719], ["O", 0.0442, 0.0587, 0.5927], ["O", 0.313, 0.6058, 0.09], ["Be", 0.8746, 0.3367, 0.1164], ["O", 0.0444, 0.1862, 0.3644], ["Be", 0.9496, 0.7315, 0.5085], ["O", 0.5933, 0.1801, 0.0119], ["O", 0.4987, 0.7235, 0.2359], ["Be", 0.3452, 0.1362, 0.1986], ["O", 0.8418, 0.0046, 0.7004], ["O", 0.9261, 0.8697, 0.5575], ["Ti", 0.9157, 0.5942, 0.0637], ["Ti", 0.3337, 0.4861, 0.501], ["Be", 0.3619, 0.2955, 0.6931], ["O", 0.4681, 0.4884, 0.2493], ["O", 0.4698, 0.9853, 0.5746], ["O", 0.2315, 0.0747, 0.2329], ["Be", 0.5211, 0.9698, 0.7069], ["O", 0.7266, 0.8283, 0.2334], ["O", 0.2912, 0.8588, 0.4508], ["Be", 0.1977, 0.8426, 0.0248], ["O", 0.3358, 0.3417, 0.4134], ["O", 0.0182, 0.0966, 0.1641], ["Be", 0.0616, 0.1727, 0.8976], ["Be", 0.5656, 0.0695, 0.327], ["Be", 0.1794, 0.0765, 0.3665], ["Be", 0.7266, 0.3505, 0.4987], ["O", 0.8342, 0.7146, 0.9769], ["Ti", 0.4925, 0.3298, 0.3127], ["Be", 0.8141, 0.7089, 0.2828], ["O", 0.0021, 0.3742, 0.525], ["Be", 0.1138, 0.7642, 0.825], ["Be", 0.3576, 0.4764, 0.1371], ["O", 0.1332, 0.7342, 0.9659], ["Be", 0.3397, 0.9417, 0.9533], ["O", 0.1871, 0.6664, 0.7423], ["O", 0.6647, 0.6199, 0.6823], ["Be", 0.1803, 0.6156, 0.0292], ["Be", 0.6859, 0.1967, 0.1492], ["Be", 0.1208, 0.3862, 0.6152], ["O", 0.7817, 0.4879, 0.5042], ["O", 0.6713, 0.3605, 0.6415], ["Ti", 0.2889, 0.3058, 0.9743], ["O", 0.4396, 0.3964, 0.0356], ["Be", 0.7312, 0.5984, 0.4208], ["O", 0.099, 0.7332, 0.4917], ["O", 0.1196, 0.2819, 0.9701], ["O", 0.423, 0.4366, 0.6398], ["Be", 0.9245, 0.4917, 0.5231], ["O", 0.7108, 0.9466, 0.9094], ["Be", 0.7578, 0.1269, 0.3993], ["Be", 0.7379, 0.5006, 0.6472], ["Be", 0.1049, 0.3898, 0.0839], ["Be", 0.9883, 0.0544, 0.3057], ["Be", 0.35, 0.9797, 0.4908], ["O", 0.6722, 0.8647, 0.5659], ["Be", 0.1446, 0.0487, 0.1224], ["O", 0.4029, 0.7086, 0.6074], ["O", 0.8651, 0.0224, 0.3695], ["O", 0.5821, 0.8139, 0.0223], ["O", 0.566, 0.5764, 0.0358], ["O", 0.0716, 0.5262, 0.0356], ["O", 0.5204, 0.8465, 0.7689], ["O", 0.8066, 0.4601, 0.0812], ["Be", 0.7389, 0.3662, 0.7765], ["Be", 0.5343, 0.3517, 0.5878], ["O", 0.1428, 0.1134, 0.8011], ["O", 0.9388, 0.1028, 0.9297], ["Ti", 0.7959, 0.0715, 0.8381], ["O", 0.5394, 0.9305, 0.3513], ["Be", 0.1924, 0.5221, 0.7875], ["O", 0.8175, 0.213, 0.106], ["O", 0.4205, 0.6604, 0.8791], ["O", 0.9713, 0.6006, 0.6108], ["O", 0.0533, 0.8834, 0.7823], ["O", 0.4032, 0.258, 0.8303], ["O", 0.3531, 0.1659, 0.0611], ["O", 0.635, 0.0949, 0.4765], ["O", 0.8392, 0.9703, 0.1145], ["O", 0.2219, 0.2669, 0.6265], ["Be", 0.7788, 0.9746, 0.2463], ["O", 0.3525, 0.6186, 0.4008], ["Be", 0.5898, 0.8264, 0.2768], ["O", 0.1896, 0.5102, 0.5606], ["Be", 0.546, 0.1208, 0.5902], ["Be", 0.1477, 0.9771, 0.8436], ["Ti", 0.3612, 0.7577, 0.7651], ["O", 0.813, 0.2516, 0.4397], ["O", 0.2806, 0.0971, 0.4659], ["O", 0.0847, 0.4425, 0.7472], ["Be", 0.0362, 0.2269, 0.2314], ["O", 0.2481, 0.383, 0.126], ["O", 0.9238, 0.6728, 0.1997], ["O", 0.4519, 0.2276, 0.5943], ["O", 0.2924, 0.4608, 0.8701], ["O", 0.8391, 0.694, 0.4204], ["Ti", 0.7526, 0.8411, 0.0443], ["Be", 0.1149, 0.6357, 0.5953], ["Be", 0.3179, 0.2257, 0.509], ["O", 0.1701, 0.9795, 0.0005], ["Be", 0.5668, 0.9018, 0.907], ["O", 0.5866, 0.6457, 0.448], ["Be", 0.4719, 0.1108, 0.0161], ["Be", 0.3374, 0.734, 0.4797], ["Be", 0.9793, 0.9818, 0.4805], ["O", 0.6822, 0.0906, 0.2508], ["O", 0.4587, 0.1642, 0.2832], ["O", 0.7118, 0.5785, 0.2704], ["Be", 0.9548, 0.2649, 0.4489], ["Be", 0.961, 0.5053, 0.7237], ["Ti", 0.5834, 0.723, 0.5992], ["O", 0.6027, 0.3997, 0.8543], ["Be", 0.4805, 0.619, 0.3338], ["O", 0.6309, 0.3242, 0.2078], ["Be", 0.8003, 0.9074, 0.6025], ["Ti", 0.4491, 0.7147, 0.0758], ["Ti", 0.5753, 0.2273, 0.8555], ["O", 0.7515, 0.2345, 0.8311], ["Be", 0.1382, 0.1434, 0.6626], ["Be", 0.5878, 0.9556, 0.4852], ["O", 0.5802, 0.361, 0.4463], ["O", 0.0827, 0.9588, 0.3765], ["Ti", 0.6486, 0.4831, 0.1545], ["Be", 0.8985, 0.0972, 0.0748], ["O", 0.2814, 0.8922, 0.8237], ["O", 0.5919, 0.0904, 0.7382], ["O", 0.3375, 0.8415, 0.0548]]}, "run_times": ["r²SCAN and HSE06 on the channel's crystal in our DFT code (8 atoms): 279 s on 16 vCPUs (AMD EPYC).", "melt, quench and vibrations of the glass with PET-MAD, 6 runs (132 atoms): 2,782 to 10,249 s each on 4 vCPUs (AMD EPYC).", "r²SCAN relaxation of the glass in our DFT code, 6 runs (132 atoms): 163 to 365 s each on 16 vCPUs (AMD EPYC, Intel Xeon).", "levels of the glass in our DFT code, once with HSE06 and twice with dielectric-dependent PBE0, 6 runs (132 atoms): 193 to 381 s each on 16 vCPUs (AMD EPYC).", "melt and quench of the insulator on the channel with PET-MAD, 10 runs (287 atoms): 1,102 to 2,551 s each on 16 vCPUs (AMD EPYC, Intel Xeon).", "r²SCAN relaxation of the stack in our DFT code, 10 runs (287 atoms): 243 to 424 s each on 16 vCPUs (AMD EPYC, Intel Xeon)."]}